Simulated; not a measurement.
{"formula": "Mn2CrNpO8", "space_group": "Cmm2", "property": "relaxed structure and formation energy", "method": {"name": "r²SCAN+U (U = 1.7 eV on Mn and 1 eV on Cr)", "program": "dft", "known_error": "On oxides and halides with a U in our tests, it missed measured formation enthalpies by 0.03 eV per atom and volumes by 1% on average."}, "notes": ["A learned potential took the relaxation's first steps, and DFT finished it. No distortion of lower symmetry was looked for, except any that an order of spins or orbitals brings, so the crystal may be unstable against one.", "The values with spin–orbit coupling rest on a further run, with no atom moved and the spins started along c. All the others leave it out. With Pa to Cm we haven't tested the coupling's effect on the formation energy against measurement, and it can differ much between functionals and between programs.", "The hull is built from a list of measured and predicted phases of these elements, in the same method. Most of those were relaxed by a learned potential and then loosely by DFT, which in a few left the potential's cell as it was.", "The energies of the metals with a U, and of O₂, F₂ and Cl₂, each have a shift that is fitted to measured formation enthalpies.", "A label such as Mn1 counts that element's sites, in the structure's order.", "Our list of phases has no other structure of this formula, so none was compared.", "A partly filled 5f shell has several states in r²SCAN, and a calculation can end in one that is up to 0.1 eV per atom above the lowest, with another gap and another ranking of the magnetic orders.", "The moments on neptunium are the spins alone, without the orbital moment, which opposes the spin and is usually as large or larger. The real moments on neptunium, and their order, may be quite different, or they may vanish.", "Neptunium has no stable isotope, so this crystal is radioactive.", "Its gap is called direct or indirect in the zone of the magnetic cell, which is twice as large as the crystal's primitive cell and folds its bands. r²SCAN puts the filled 5f levels of neptunium too high and the empty ones too low, so the real gap may be much wider than r²SCAN's, as it was by 1.5 to 2 eV in our tests of three dioxides.", "r²SCAN+U can choose the wrong magnetic order, or give one to a crystal that really has none.", "With a U, an order of the d orbitals can distort a crystal far more than it really does."], "caution": "Some of these results are doubtful; see the notes after them.", "values": {"formation_energy_eV_per_atom": -2.373, "energy_above_hull_meV_per_atom": 40, "band_gap_eV": 0.86, "gap_is_direct": false, "least_direct_gap_eV": 0.93, "density_g_per_cm3": 6.65, "volume_Å3_per_atom": 10.97, "magnetic_order": "antiferromagnetic", "kind_of_order_is_decided_in_this_method": true, "net_moment_μB_per_formula_unit": 0.0, "formation_energy_with_spin_orbit_eV_per_atom": -2.399, "band_gap_with_spin_orbit_eV": 0.79, "dimensions_of_bonding": 3, "is_polar": true, "nearest_neighbours_Å": {"Mn–O": 1.85, "Cr–O": 1.92, "Np–O": 2.01}, "neighbours": {"Mn1": "6 O (2 at 1.85 and 4 at 1.97 Å) [MnO₆ octahedron, angles 74 to 100°]", "Mn2": "6 O (2 at 1.94, 2 at 1.99 and 2 at 2.08 Å) [MnO₆ octahedron, angles 73 to 103°]", "Cr": "6 O (2 at 1.92, 2 at 2.00 and 2 at 2.03 Å) [CrO₆ octahedron, angles 82 to 96°]", "Np": "6 O (2 at 2.01, 2 at 2.06 and 2 at 2.09 Å) [NpO₆ octahedron, angles 78 to 100°]", "O1": "2 Mn at 1.97 and 1.99 Å and 1 Np at 2.09 Å", "O2": "2 Mn at 1.85 and 1.94 Å and 1 Cr at 2.03 Å", "O3 and O4": "1 Mn at 1.97 to 2.08 Å, 1 Cr at 1.92 to 2.00 Å and 1 Np at 2.01 to 2.06 Å"}, "shortest_distances_of_other_pairs_Å": {"Mn–Mn": 2.85, "Cr–Np": 3.0, "Mn–Cr": 3.57, "Mn–Np": 3.64}, "lowest_mixture_of_other_formulas": [{"formula": "MnO2", "space_group": "P4_2/mnm", "share_of_atoms": 0.393, "formation_energy_eV_per_atom": -1.836, "structure_is_from": "the Materials Project"}, {"formula": "Cr2NpO6", "space_group": "P-31m", "share_of_atoms": 0.321, "formation_energy_eV_per_atom": -2.702, "structure_is_by_analogy": true}, {"formula": "Np2O5", "space_group": "C2/c", "share_of_atoms": 0.167, "formation_energy_eV_per_atom": -3.421, "structure_is_from": "the Materials Project"}, {"formula": "Mn3CrO6", "space_group": "Ia-3", "share_of_atoms": 0.119, "formation_energy_eV_per_atom": -2.129, "structure_is_from": "our own calculations"}], "energy_above_that_mixture_meV_per_atom": 40}, "structure": {"cell": {"a": 6.551, "b": 6.679, "c": 6.016}, "sites": [["Mn", "2a", 0, 0, 0], ["Mn", "2a", 0, 0, 0.4731], ["Cr", "2b", 0, 0.5, 0.2344], ["Np", "2b", 0, 0.5, 0.736], ["O", "4d", 0.1813, 0, 0.7388], ["O", "4d", 0.1907, 0, 0.2271], ["O", "4e", 0, 0.2954, 0.9925], ["O", "4e", 0, 0.3114, 0.4759]], "relaxed_in": "r²SCAN+U (U = 1.7 eV on Mn and 1 eV on Cr)", "before_relaxation": {"source": "a calculated one from the Alexandria database", "space_group": "Cmmm", "cell": {"a": 6.653, "b": 7.187, "c": 6.085}, "sites": [["Mn", "4k", 0, 0, 0.2402], ["Cr", "2b", 0.5, 0, 0], ["Np", "2c", 0.5, 0, 0.5], ["O", "4g", 0.1916, 0, 0], ["O", "4h", 0.1836, 0, 0.5], ["O", "8n", 0, 0.3201, 0.2524]]}}, "notes_on_the_results": {"notes": ["The crystal's relaxation began in space group Cmmm with 12 atoms in the primitive cell, and didn't keep that symmetry.", "Through its 6 O, each Mn shares edges with 2 Mn, and corners with 4 Cr and 4 Np. Through its 6 O, Cr shares edges with 2 Np, and corners with 8 Mn. Through its 6 O, Np shares edges with 2 Cr, and corners with 8 Mn.", "The formation energy is relative to Mn's fitted energy, Cr's fitted energy, α-Np and O₂'s fitted energy.", "Occupations of the d shells' natural orbitals, out of 1 for each spin, with U = 1 eV on Cr and 1.7 eV on Mn: Mn2, majority 0.99 × 3, 0.93, 0.48 and minority 0.24, 0.16, 0.07 × 2, 0.06; Mn1, majority 0.99 × 3, 0.52, 0.48 and minority 0.32, 0.27, 0.14 × 2, 0.12; Cr, majority 0.96 × 2, 0.93, 0.33, 0.29 and minority 0.26, 0.23, 0.10 × 3.", "The electrons with a U may settle in several states, and this is the lowest that a search found in this cell. The orbitals with a U have less symmetry than the starting structure, and the atoms were free to follow."]}, "run_times": {"relaxation_and_ground_state": ["The learned potential PET-OMat, first guess at the structure, which DFT may not use (12 atoms): 11 s on 4 vCPUs (AMD EPYC).", "r²SCAN+U single point, 37 runs (spin-polarised): from 17 s (12 atoms, 72 k-points) to 2.2 min (12 atoms, 288 k-points) on 4 vCPUs, summing to 28 min.", "r²SCAN+U single point, 119 runs (spin-polarised): from 13 s (12 atoms, 144 k-points, light settings) to 6.2 min (24 atoms, 5×5×5 k-mesh, light settings) on 16 vCPUs, summing to 2.3 h.", "r²SCAN+U search for the lowest filling of the orbitals, 3 runs (spin-polarised, light settings): from 32 s (24 atoms, 16 k-points) to 64 s (12 atoms, 3×3×3 k-mesh) on 4 vCPUs, summing to 2.4 min.", "r²SCAN+U relaxation, 13 runs (spin-polarised): from 56 s (12 atoms, 300 k-points, 2 steps) to 7.0 min (24 atoms, 72 k-points, 11 steps) on 16 vCPUs (Intel Xeon), summing to 42 min.", "r²SCAN+U single point with band energies, 4 runs (24 atoms, spin-polarised): from 53 s (48 k-points, bands at 12 k-points) to 2.6 min (147 k-points, bands at 45 k-points) on 16 vCPUs (Intel Xeon), summing to 7.0 min.", "r²SCAN+U+SOC single point with band energies (24 atoms, 48 k-points, bands at 12 k-points): 3.3 min on 16 vCPUs (Intel Xeon).", "Together these used 53 vCPU-hours."]}}